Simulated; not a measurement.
{"formula": "MoS2", "space_group": "R3m", "property": "barrier to an atom's migration", "of": {"atom": "S", "mechanism": "interstitial", "path": "the easiest"}, "method": {"name": "HSE06 in a supercell, on paths from nudged elastic bands in the learned potential PET-MAD", "program": "The DFT code, with UPET 0.3.1 and ASE 3.30 for the paths", "known_error": "In our tests on 21 barriers of charged defects in insulators, nearly all of them vacancies, HSE06 missed the measured one by 0.16 eV on average and was too low in 17, where r²SCAN missed by 0.13 eV; none of those defects was neutral."}, "notes": ["The barrier is the least energy, above the lowest form of one isolated interstitial, at which the hops that were found join into an endless path. The energy to make the interstitial, its binding to other defects, and zero-point motion are left out.", "The supercell has 48 atoms and repeats every 9.6 Å, with the crystal's lattice held. The supercell is neutral, but its interstitial may pass charge to the crystal's bands, and a real one may be charged. The lattice is r²SCAN+rVV10's, and HSE06's own could give another barrier. Nothing is added to HSE06 for the dispersion forces that the ground state's method has.", "The potential's own values, the hops' lengths and the size corrections come from structures that the learned potential PET-MAD relaxed and DFT didn't. The potential was trained on r²SCAN.", "Each energy has its own size correction, for the strain between the defect and its periodic copies, which the potential finds in a cell of 192 atoms.", "HSE06 samples the supercell's whole zone with one special k-point.", "An element's sites are numbered in the order in which the structure lists them.", "Fixed settings of the search for hops, unless a run says otherwise: BFGS relaxes the defect's forms to 0.015 eV/Å or for 150 steps, whichever comes first. A band starts with 5 to 9 images between its ends, and has springs of 1 eV/Å² and the improved tangent. FIRE moves it to 0.3 eV/Å or for 25 steps, and then, with its top image climbing and looser limits for the others, to 0.04 eV/Å or for 80 steps. A band that passes a resting place is split there. A top image that hasn't settled is then moved on its own, by BFGS. A hop is given up if its ends relax to other places, if over 0.12 eV/Å is left on its top image, or if an atom jumps over 2.2 Å between images. In a larger cell BFGS relaxes each form and saddle to 0.01 eV/Å or for 110 steps, with a saddle kept from moving along its band. Any band still running 120 minutes into the search is stopped, and so is any relaxation at 180 minutes.", "Fixed settings of DFT's correction of a hop: it takes up to 10 quasi-Newton steps, which start from the potential's force constants and move no atom over 0.2 Å. They end once the next is predicted to change the energy by under 0.02 eV, or 0.06 after the last that is allowed, and that change is added. A saddle whose first forces reach 0.15 eV/Å (rms) is also tested by a step off it, if any step is left. HSE06 takes its own such steps after the semilocal functional's, from that one's geometry and force constants wherever it has settled the cell."], "caution": "Some of these results are doubtful; see the notes after them.", "values": {"barrier_eV": 0.12, "path_crosses_the_crystal": "in the ab plane", "hops_calculated_in_DFT": [{"between": "form A and form B", "length_Å": 1.76, "saddle_above_the_lowest_form_eV": 0.12}], "energy_above_the_lowest_form_eV": {"form A": 0.0, "form B": 0.02}, "neighbours_of_the_moving_atom": {"at_the_limiting_saddle": "1 S at 1.84 Å", "nearest_other_atom_there": "S at 2.61 Å", "nearest_S_there_had_they_not_moved": "1.39 Å"}, "size_correction_in_the_barrier_eV": 0.06, "by_the_learned_potential_alone": {"barrier_eV": 0.3, "energies_along_the_limiting_hop_without_size_correction_eV": [0.0, 0.02, 0.15, 0.24, 0.21, 0.16, 0.13], "limiting_hop_bows_by_Å": 0.0}}, "structure": {"cell": {"a": 3.175, "c": 18.585}, "sites": [["Mo", "3a", 0, 0, 0], ["S", "3a", 0, 0, 0.2497], ["S", "3a", 0, 0, 0.417]], "relaxed_in": "r²SCAN+rVV10", "starting_structure": "a measured one from the Crystallography Open Database"}, "ground_state": {"method": "r²SCAN+rVV10", "program": "dft", "energy_above_hull_meV_per_atom": 0, "magnetic_order": "none"}, "notes_on_the_results": {"notes": ["As the potential relaxes it, without DFT, the interstitial can rest in several forms. Form A is at (0.33, 0.67, 0.16), with 1 S at 1.87 Å. Form B, which is 0.08 eV higher, is at (0.00, 0.00, 0.18), with 1 S at 1.87 Å. Form C, which is 0.73 eV higher, is a pair of S atoms 1.94 Å apart, in place of one on a site of S2. Form D, which is 0.71 eV higher, is a pair of S atoms 1.96 Å apart, in place of one on a site of S1.", "For comparison, r²SCAN+rVV10 by the DFT code puts the limiting saddle 0.13 eV above the same form of the interstitial, with the same correction for the cell's size, where HSE06 has 0.12.", "The interstitial and the saddle were both started with a spin, and ended with none.", "On the interstitial as r²SCAN+rVV10 had relaxed it, HSE06 found forces of 0.32 eV/Å (rms), and took 1 step, which moved atoms by up to 0.03 Å. On the saddle as r²SCAN+rVV10 had relaxed it, HSE06 found forces of 0.32 eV/Å (rms), and took 1 step, which moved atoms by up to 0.09 Å.", "For such a defect a potential can be much farther from DFT than for a simple ion in a salt. To the potential this lattice is squeezed, with a mean pressure of 1.5 GPa, which can shift its own values.", "In the supercell the potential has 0.24 eV for the saddle that limits its own easiest path, and on the same structures, with no atom moved, a second potential, PET-OMat, has 0.03 eV.", "The search follows a limited number of forms and hops, and can miss a lower path. Of 40 candidate hops, 5 were followed to a saddle, and 2 of those proved to be several hops in a row.", "The remaining notes are on the crystal's structure and ground state.", "At its size, the gap in r²SCAN+rVV10 is typically 20 to 40% too narrow, by our tests, and can be under half the real one."]}, "run_times": {"this_property": ["HSE06 single point, 8 runs: from 4 s (3 atoms, 100 k-points) to 2.7 min (49 atoms, 1 k-point, spin-polarised) on 16 vCPUs (AMD EPYC), summing to 15 min.", "r²SCAN+rVV10 single point, 13 runs: from 3 s (3 atoms, 100 k-points) to 2.0 min (49 atoms, 1 k-point, spin-polarised) on 4 vCPUs (AMD EPYC), summing to 21 min.", "The learned potential PET-MAD, relaxations and nudged elastic bands for an interstitial's hops (49 atoms, at least 5 paths, minima and saddles relaxed again with 193 atoms): 9.4 min on 16 vCPUs (Intel Xeon).", "The learned potential PET-MAD, finite-difference Hessian to precondition DFT's steps, 3 runs (49 atoms): 26 to 27 s each on 4 vCPUs (Intel Xeon), summing to 79 s.", "Together these used 7.9 vCPU-hours."]}}